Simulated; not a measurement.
{"formula": "Y3Mg3PtCu2", "space_group": "P-62m", "property": "relaxed structure and formation energy", "method": {"name": "r²SCAN", "program": "dft", "known_error": "On alloys and other crystals with few anions or none in our tests, it missed measured formation enthalpies by 0.05 eV per atom and volumes by 1.5% on average. Its competing phases and elements may have used any of our builds. Put on one zero, their energies agreed within 0.13 meV per atom in nine of ten, but about one magnetic run in fifty ended in another state."}, "notes": ["A learned potential took the relaxation's first steps, and DFT finished it. No distortion of lower symmetry was looked for, except any that an order of spins or orbitals brings, so the crystal may be unstable against one.", "The values with spin–orbit coupling rest on a further run, with no atom moved. All the others leave it out.", "The hull is built from a list of measured and predicted phases of these elements, in the same method. Most of those were relaxed by a learned potential and then loosely by DFT, which in a few left the potential's cell as it was.", "In our tests the cohesive energies of 22 transition metals missed by 0.4 eV per atom on average, and a compound carries its elements' errors in proportion.", "The states at the Fermi level are averaged over about 0.1 eV.", "The formation energy is relative to hcp Y (ferromagnetic in r²SCAN, unlike the real metal; the moments lower that metal by about 40 meV per Y atom), hcp Mg, fcc Pt and fcc Cu.", "Our list of phases has no other structure of this formula, so none was compared."], "values": {"formation_energy_eV_per_atom": -0.451, "energy_above_hull_meV_per_atom": 26, "cohesive_energy_eV_per_atom": 3.89, "band_gap_eV": 0.0, "states_at_fermi_level_per_eV_per_atom": 0.96, "unenhanced_sommerfeld_coefficient_mJ_per_K2_per_mol_of_atoms": 2.25, "density_g_per_cm3": 5.7, "volume_Å3_per_atom": 21.43, "magnetic_order": "none", "formation_energy_with_spin_orbit_eV_per_atom": -0.445, "band_gap_with_spin_orbit_eV": 0.0, "states_at_fermi_level_with_spin_orbit_per_eV_per_atom": 0.95, "dimensions_of_bonding": 3, "is_polar": false, "nearest_neighbours_Å": {"Mg–Pt": 2.73, "Mg–Cu": 2.84, "Y–Pt": 3.0}, "neighbours": {"Y": "1 Pt at 3.00 Å, 4 Cu at 3.04 Å and 6 Mg (2 at 3.29 and 4 at 3.33 Å)", "Mg": "2 Pt at 2.73 Å, 2 Cu at 2.84 Å, 2 Mg at 3.08 Å and 6 Y (2 at 3.29 and 4 at 3.33 Å)", "Pt": "6 Mg at 2.73 Å and 3 Y at 3.00 Å", "Cu": "3 Mg at 2.84 Å and 6 Y at 3.04 Å"}, "shortest_distances_of_other_pairs_Å": {"Y–Y": 3.84}, "lowest_mixture_of_other_formulas": [{"formula": "Y3Mg3Pt2Cu", "space_group": "P-62m", "share_of_atoms": 0.5, "formation_energy_eV_per_atom": -0.747, "structure_is_from": "OQMD"}, {"formula": "Y2MgCu2", "space_group": "P4/mbm", "share_of_atoms": 0.318, "formation_energy_eV_per_atom": -0.232, "structure_is_from": "the Materials Project"}, {"formula": "Y5Mg13Cu5", "space_group": "Cmcm", "share_of_atoms": 0.182, "formation_energy_eV_per_atom": -0.157, "structure_is_from": "the Materials Project"}], "energy_above_that_mixture_meV_per_atom": 26}, "structure": {"cell": {"a": 7.33, "c": 4.145}, "sites": [["Y", "3f", 0.4089, 0, 0], ["Mg", "3g", 0.7576, 0, 0.5], ["Pt", "1a", 0, 0, 0], ["Cu", "2d", "1/3", "2/3", 0.5]], "relaxed_in": "r²SCAN", "before_relaxation": {"source": "a calculated one from the Open Quantum Materials Database", "space_group": "P-62m", "cell": {"a": 7.358, "c": 4.106}, "sites": [["Y", "3f", 0.4086, 0, 0], ["Mg", "3g", 0.7558, 0, 0.5], ["Pt", "1a", 0, 0, 0], ["Cu", "2d", "1/3", "2/3", 0.5]]}}, "notes_on_the_results": {"notes": ["No lower state came from starting with parallel or opposed spins."]}, "run_times": {"relaxation_and_ground_state": ["The learned potential PET-MAD, first guess at the structure, which DFT may not use (9 atoms): 10 s on 4 vCPUs (AMD EPYC).", "r²SCAN single point, 12 runs (9 atoms): from 11 s (225 k-points, light settings) to 41 s (225 k-points, spin-polarised, light settings) on 4 vCPUs (Intel Xeon), summing to 4.7 min.", "r²SCAN single point, 8 runs (18 atoms, spin-polarised, light settings): from 19 s (5×5×5 k-mesh) to 59 s (180 k-points) on 16 vCPUs (Intel Xeon), summing to 5.2 min.", "r²SCAN relaxation (9 atoms, 225 k-points, 5 steps): 28 s on 4 vCPUs (Intel Xeon).", "r²SCAN relaxation (9 atoms, 588 k-points, 6 steps): 13 s on 16 vCPUs (AMD EPYC).", "r²SCAN single point with band energies (9 atoms, 270 k-points, bands at 120 k-points): 16 s on 16 vCPUs (Intel Xeon).", "r²SCAN single point with density of states (9 atoms, 112 k-points, 896-point k-mesh for the density of states): 26 s on 4 vCPUs (Intel Xeon).", "r²SCAN+SOC single point with density of states (9 atoms, 112 k-points, 896-point k-mesh for the density of states): 24 s on 16 vCPUs (Intel Xeon).", "Together these used 2.0 vCPU-hours."]}}